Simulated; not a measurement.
{"formula": "Mg7Zr", "space_group": "P-6m2", "property": "electric field gradients and quadrupole couplings", "method": {"name": "r²SCAN", "program": "dft", "known_error": "In our tests on 74 crystals, none a known magnet or with a U, 83 quadrupole couplings lay typically 10% from the measured ones, but small ones can be far off, and in four salts with nearly degenerate d orbitals Fe's Mössbauer splittings were mostly 1.6 to 3 times too large."}, "notes": ["The gradients are for atoms at rest. Vzz is the tensor's principal value of largest size. A coupling is the size of eQVzz/h, for the isotope's tabulated quadrupole moment Q (Stone, IAEA, INDC(NDS)-0833, 2021). A site's number counts its element's sites in the structure's order.", "The gradients are those of the magnetic state, whose order, uneven filling of the orbitals or slight distortion can give a site a gradient or an asymmetry that the structure's symmetry forbids. Where it makes a site's atoms differ, the largest is given. An NQR line leaves out the hyperfine field of that order, which would split it.", "The remaining notes are on the crystal's structure and ground state.", "r²SCAN can give a metal moments that are too large, or that the real one lacks, and can choose the wrong order."], "caution": "Some of these results are doubtful; see the notes after them.", "values": {"sites": {"Mg1": {"Vzz_1e21_V_per_m2": -0.2, "asymmetry": 0.0, "Vzz_axis": "along c", "isotope": "25Mg", "quadrupole_coupling_size_MHz": 0.954, "highest_NQR_line_MHz": 0.286}, "Mg2": {"Vzz_1e21_V_per_m2": -0.92, "asymmetry": 0.78, "Vzz_axis": "along c", "isotope": "25Mg", "quadrupole_coupling_size_MHz": 4.42, "highest_NQR_line_MHz": 1.21}, "Mg3": {"Vzz_1e21_V_per_m2": -1.72, "asymmetry": 0.29, "Vzz_axis": "at right angles to c (towards a neighbouring Zr)", "isotope": "25Mg", "quadrupole_coupling_size_MHz": 8.26, "highest_NQR_line_MHz": 2.44}, "Zr": {"Vzz_1e21_V_per_m2": 5.7, "asymmetry": 0.0, "isotope": "91Zr", "quadrupole_coupling_size_MHz": 24.3, "highest_NQR_line_MHz": 7.28}}}, "structure": {"cell": {"a": 6.415, "c": 5.059}, "sites": [["Mg", "1a", 0, 0, 0], ["Mg", "3j", 0.4971, 0.5029, 0], ["Mg", "3k", 0.8308, 0.1692, 0.5], ["Zr", "1d", "1/3", "2/3", 0.5]], "relaxed_in": "r²SCAN", "starting_structure": "a calculated one from the Alexandria database"}, "ground_state": {"method": "r²SCAN", "program": "dft", "energy_above_hull_meV_per_atom": 66, "magnetic_order": "ferromagnetic", "kind_of_order_is_decided_in_this_method": false}, "notes_on_the_results": {"notes": ["At Zr, a coarser mesh of k-points may change the gradient by up to a quarter, or by 0.04 × 10²¹ V/m² where it is small.", "The remaining notes are on the crystal's structure and ground state.", "Another structure of this formula, one from Alexandria in space group I4/mmm, lies 48 meV per atom below the crystal.", "The magnetic order is undecided, since the lowest states are too close to rank with confidence."]}, "run_times": {"this_property": ["r²SCAN single point with electric field gradients, 2 runs (8 atoms, spin-polarised): 47 s (1,300 k-points) and 1.9 min (2,704 k-points) on 16 vCPUs (Intel Xeon)."]}}